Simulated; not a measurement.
{"material": "amorphous Ta₀.₉La₀.₁O₁.₇₅N₀.₄₄ on 4H-SiC", "family": "amorphous insulators on GaN and silicon carbide", "design": {"channel": "4H-SiC", "host": "Ta", "guest": "La", "share": 0.1, "nitrogen": 0.2}, "what": "one periodic stack of amorphous Ta₀.₉La₀.₁O₁.₇₅N₀.₄₄ and 4H-SiC(0001), with two interfaces", "formula": "La3Ta26C120H24N15O59Si120", "method": "Quenched from the melt with the learned potential PET-MAD, and partly relaxed in r²SCAN with the channel's inner planes held. The barriers use this stack's line-up, HSE06 edges for the channel, and dielectric-dependent PBE0 edges for the vibrating glass. The channel is two mirrored halves, whose backs are capped with hydrogen and face each other across a gap.", "check_against_measurements": {"summary": "Barriers for holes were compared with 18 photoemission values from three groups, mostly of simple oxides on GaN. A change of insulator within one group's values was 0.63 eV off, against 1.03 eV for predicting no change, but among the metal oxides alone it was hardly better than predicting no change. Barriers for electrons failed the same check (1.6 eV off, no better than no change), and oxynitrides, the interface's own dipole and the other properties are unchecked.", "properties": {"barrier for holes": {"bar": "missed, with an error in a change of 0.63 eV, where 0.5 was allowed and predicting no change gives 1.03", "least_change_taken_as_resolved": "0.65 eV"}}, "failed": {"barrier for electrons": "an error in a change of 1.63 eV, against a bar of 0.50 and 1.60 for predicting no change"}}, "known_limit": "Against 12 measured cases on GaN and SiC, ten of this method's conduction edges were within about 0.8 eV, as often high as low. MgO's was about 3 eV too low, and that of an oxide of Al and Ti 1.5 eV too high. So a change in the barrier for electrons between insulators was no better than predicting none.", "caveats": ["By our own rule, a cell is partly crystallised if its cations' strongest Bragg peak is over half a perfect crystal's. Glassy ones have 0.15 to 0.4 of it, and some lie between.", "The hybrid's gaps of these glasses can miss those of real films by about 2 eV either way. Silica's is 9.9 eV against a measured 8.9 (Afanas'ev and Stesmans, 2000), and MgO's barriers on GaN are 2.3 eV for holes and 0.1 for electrons, against a measured 1.2 and 2.8 (Supardan and colleagues, 2019)."], "quench_ps": 14.1, "partly_crystallised": false, "strongest_bragg_peak_of_the_cations": 0.388, "barriers_ev": {"electrons": 0.125, "holes": 1.126}, "r2scan_gap_at_one_k_point_ev": 2.115, "largest_force_left_ev_angstrom": 0.105, "structure_from_learned_potential": {"lattice_angstrom": [[9.228, 5.328, 0.0], [-9.228, 5.328, 0.0], [0.0, 0.0, 45.319]], "sites_fractional": [["Si", 0.9991, 0.5017, 0.605], ["Si", 0.168, 0.8349, 0.5969], ["Si", 0.001, 0.0046, 0.6055], ["Si", 0.1686, 0.3392, 0.6049], ["Si", 0.3359, 0.6684, 0.6046], ["Si", 0.3367, 0.1731, 0.6058], ["Si", 0.5001, 0.5013, 0.604], ["Si", 0.6675, 0.8349, 0.6056], ["Si", 0.5045, 0.004, 0.6056], ["Si", 0.6678, 0.3339, 0.605], ["Si", 0.8337, 0.6697, 0.6058], ["Si", 0.8398, 0.1697, 0.6055], ["C", 0.1683, 0.6683, 0.5903], ["C", 0.3358, 0.0041, 0.5917], ["C", 0.1687, 0.1695, 0.5919], ["C", 0.3346, 0.5029, 0.5901], ["C", 0.501, 0.8364, 0.5917], ["C", 0.5016, 0.3342, 0.5905], ["C", 0.6679, 0.6682, 0.591], ["C", 0.8351, 0.0015, 0.5908], ["C", 0.6705, 0.1682, 0.5914], ["C", 0.833, 0.5029, 0.5918], ["C", 0.0012, 0.8367, 0.5912], ["C", 0.0017, 0.3367, 0.5905], ["Si", 0.1668, 0.6661, 0.5483], ["Si", 0.3345, 0.0016, 0.5487], ["Si", 0.1669, 0.1676, 0.5497], ["Si", 0.3335, 0.5004, 0.549], ["Si", 0.5008, 0.834, 0.5496], ["Si", 0.5002, 0.3336, 0.5492], ["Si", 0.6666, 0.6666, 0.5495], ["Si", 0.8335, 0.0006, 0.5495], ["Si", 0.668, 0.1668, 0.5496], ["Si", 0.8324, 0.5, 0.5497], ["Si", 0.9992, 0.8338, 0.5486], ["Si", 0.9999, 0.3335, 0.5493], ["C", 0.1667, 0.5, 0.5354], ["C", 0.3333, 0.8333, 0.5354], ["C", 0.1667, 1.0, 0.5354], ["C", 0.3333, 0.3333, 0.5354], ["C", 0.5, 0.6667, 0.5354], ["C", 0.5, 0.1667, 0.5354], ["C", 0.6667, 0.5, 0.5354], ["C", 0.8333, 0.8333, 0.5354], ["C", 0.6667, 1.0, 0.5354], ["C", 0.8333, 0.3333, 0.5354], ["C", 0.0, 0.6667, 0.5354], ["C", 0.0, 0.1667, 0.5354], ["Si", 0.1667, 0.5, 0.4936], ["Si", 0.3333, 0.8333, 0.4936], ["Si", 0.1667, 1.0, 0.4936], ["Si", 0.3333, 0.3333, 0.4936], ["Si", 0.5, 0.6667, 0.4936], ["Si", 0.5, 0.1667, 0.4936], ["Si", 0.6667, 0.5, 0.4936], ["Si", 0.8333, 0.8333, 0.4936], ["Si", 0.6667, 1.0, 0.4936], ["Si", 0.8333, 0.3333, 0.4936], ["Si", 0.0, 0.6667, 0.4936], ["Si", 0.0, 0.1667, 0.4936], ["C", 0.1667, 0.6667, 0.4797], ["C", 0.3333, 0.0, 0.4797], ["C", 0.1667, 0.1667, 0.4797], ["C", 0.3333, 0.5, 0.4797], ["C", 0.5, 0.8333, 0.4797], ["C", 0.5, 0.3333, 0.4797], ["C", 0.6667, 0.6667, 0.4797], ["C", 0.8333, 0.0, 0.4797], ["C", 0.6667, 0.1667, 0.4797], ["C", 0.8333, 0.5, 0.4797], ["C", 0.0, 0.8333, 0.4797], ["C", 0.0, 0.3333, 0.4797], ["Si", 0.1667, 0.6667, 0.438], ["Si", 0.3333, 0.0, 0.438], ["Si", 0.1667, 0.1667, 0.438], ["Si", 0.3333, 0.5, 0.438], ["Si", 0.5, 0.8333, 0.438], ["Si", 0.5, 0.3333, 0.438], ["Si", 0.6667, 0.6667, 0.438], ["Si", 0.8333, 0.0, 0.438], ["Si", 0.6667, 0.1667, 0.438], ["Si", 0.8333, 0.5, 0.438], ["Si", 0.0, 0.8333, 0.438], ["Si", 0.0, 0.3333, 0.438], ["C", 1.0, 0.5, 0.4242], ["C", 0.1667, 0.8333, 0.4242], ["C", 0.0, 0.0, 0.4242], ["C", 0.1667, 0.3333, 0.4242], ["C", 0.3333, 0.6667, 0.4242], ["C", 0.3333, 0.1667, 0.4242], ["C", 0.5, 0.5, 0.4242], ["C", 0.6667, 0.8333, 0.4242], ["C", 0.5, 1.0, 0.4242], ["C", 0.6667, 0.3333, 0.4242], ["C", 0.8333, 0.6667, 0.4242], ["C", 0.8333, 0.1667, 0.4242], ["Si", 1.0, 0.5, 0.3825], ["Si", 0.1667, 0.8333, 0.3825], ["Si", 0.0, 0.0, 0.3825], ["Si", 0.1667, 0.3333, 0.3825], ["Si", 0.3333, 0.6667, 0.3825], ["Si", 0.3333, 0.1667, 0.3825], ["Si", 0.5, 0.5, 0.3825], ["Si", 0.6667, 0.8333, 0.3825], ["Si", 0.5, 1.0, 0.3825], ["Si", 0.6667, 0.3333, 0.3825], ["Si", 0.8333, 0.6667, 0.3825], ["Si", 0.8333, 0.1667, 0.3825], ["C", 0.1667, 0.6667, 0.3685], ["C", 0.3333, 0.0, 0.3685], ["C", 0.1667, 0.1667, 0.3685], ["C", 0.3333, 0.5, 0.3685], ["C", 0.5, 0.8333, 0.3685], ["C", 0.5, 0.3333, 0.3685], ["C", 0.6667, 0.6667, 0.3685], ["C", 0.8333, 0.0, 0.3685], ["C", 0.6667, 0.1667, 0.3685], ["C", 0.8333, 0.5, 0.3685], ["C", 0.0, 0.8333, 0.3685], ["C", 0.0, 0.3333, 0.3685], ["H", 0.1667, 0.6667, 0.3449], ["H", 0.3333, 0.0, 0.3449], ["H", 0.1667, 0.1667, 0.3449], ["H", 0.3333, 0.5, 0.3449], ["H", 0.5, 0.8333, 0.3449], ["H", 0.5, 0.3333, 0.3449], ["H", 0.6667, 0.6667, 0.3449], ["H", 0.8333, 0.0, 0.3449], ["H", 0.6667, 0.1667, 0.3449], ["H", 0.8333, 0.5, 0.3449], ["H", 0.0, 0.8333, 0.3449], ["H", 0.0, 0.3333, 0.3449], ["Si", 0.9957, 0.5004, 0.9998], ["Si", 0.1662, 0.8353, 0.9999], ["Si", 0.9966, 0.9993, 0.9994], ["Si", 0.1648, 0.3381, 0.0013], ["Si", 0.3366, 0.6676, 0.001], ["Si", 0.3315, 0.1673, 0.9983], ["Si", 0.4993, 0.4991, 0.0005], ["Si", 0.6669, 0.8325, 0.0006], ["Si", 0.499, 0.9971, 0.0], ["Si", 0.6667, 0.3341, 0.0002], ["Si", 0.8328, 0.6689, 0.9999], ["Si", 0.8301, 0.1687, 1.0], ["C", 0.166, 0.6665, 0.0128], ["C", 0.3331, 0.0009, 0.013], ["C", 0.1644, 0.1678, 0.0128], ["C", 0.3342, 0.5007, 0.0149], ["C", 0.501, 0.8333, 0.0147], ["C", 0.4989, 0.3326, 0.0132], ["C", 0.6652, 0.6657, 0.014], ["C", 0.8322, 0.0019, 0.0134], ["C", 0.6637, 0.1658, 0.0139], ["C", 0.832, 0.5013, 0.0142], ["C", 0.0005, 0.8359, 0.0141], ["C", 0.9966, 0.3348, 0.0139], ["Si", 0.1662, 0.6665, 0.0552], ["Si", 0.3332, 0.0003, 0.0551], ["Si", 0.1663, 0.1666, 0.055], ["Si", 0.3338, 0.5003, 0.056], ["Si", 0.5003, 0.8334, 0.0559], ["Si", 0.4997, 0.333, 0.0552], ["Si", 0.6663, 0.6662, 0.0556], ["Si", 0.8333, 0.0005, 0.0554], ["Si", 0.666, 0.1663, 0.0555], ["Si", 0.8332, 0.5003, 0.0556], ["Si", 0.0003, 0.834, 0.0555], ["Si", 0.9991, 0.3336, 0.0556], ["C", 0.1667, 0.5, 0.0693], ["C", 0.3333, 0.8333, 0.0693], ["C", 0.1667, 1.0, 0.0693], ["C", 0.3333, 0.3333, 0.0693], ["C", 0.5, 0.6667, 0.0693], ["C", 0.5, 0.1667, 0.0693], ["C", 0.6667, 0.5, 0.0693], ["C", 0.8333, 0.8333, 0.0693], ["C", 0.6667, 1.0, 0.0693], ["C", 0.8333, 0.3333, 0.0693], ["C", 0.0, 0.6667, 0.0693], ["C", 0.0, 0.1667, 0.0693], ["Si", 0.1667, 0.5, 0.1111], ["Si", 0.3333, 0.8333, 0.1111], ["Si", 0.1667, 1.0, 0.1111], ["Si", 0.3333, 0.3333, 0.1111], ["Si", 0.5, 0.6667, 0.1111], ["Si", 0.5, 0.1667, 0.1111], ["Si", 0.6667, 0.5, 0.1111], ["Si", 0.8333, 0.8333, 0.1111], ["Si", 0.6667, 1.0, 0.1111], ["Si", 0.8333, 0.3333, 0.1111], ["Si", 0.0, 0.6667, 0.1111], ["Si", 0.0, 0.1667, 0.1111], ["C", 0.1667, 0.6667, 0.125], ["C", 0.3333, 0.0, 0.125], ["C", 0.1667, 0.1667, 0.125], ["C", 0.3333, 0.5, 0.125], ["C", 0.5, 0.8333, 0.125], ["C", 0.5, 0.3333, 0.125], ["C", 0.6667, 0.6667, 0.125], ["C", 0.8333, 0.0, 0.125], ["C", 0.6667, 0.1667, 0.125], ["C", 0.8333, 0.5, 0.125], ["C", 0.0, 0.8333, 0.125], ["C", 0.0, 0.3333, 0.125], ["Si", 0.1667, 0.6667, 0.1667], ["Si", 0.3333, 0.0, 0.1667], ["Si", 0.1667, 0.1667, 0.1667], ["Si", 0.3333, 0.5, 0.1667], ["Si", 0.5, 0.8333, 0.1667], ["Si", 0.5, 0.3333, 0.1667], ["Si", 0.6667, 0.6667, 0.1667], ["Si", 0.8333, 0.0, 0.1667], ["Si", 0.6667, 0.1667, 0.1667], ["Si", 0.8333, 0.5, 0.1667], ["Si", 0.0, 0.8333, 0.1667], ["Si", 0.0, 0.3333, 0.1667], ["C", 1.0, 0.5, 0.1804], ["C", 0.1667, 0.8333, 0.1804], ["C", 0.0, 0.0, 0.1804], ["C", 0.1667, 0.3333, 0.1804], ["C", 0.3333, 0.6667, 0.1804], ["C", 0.3333, 0.1667, 0.1804], ["C", 0.5, 0.5, 0.1804], ["C", 0.6667, 0.8333, 0.1804], ["C", 0.5, 1.0, 0.1804], ["C", 0.6667, 0.3333, 0.1804], ["C", 0.8333, 0.6667, 0.1804], ["C", 0.8333, 0.1667, 0.1804], ["Si", 1.0, 0.5, 0.2222], ["Si", 0.1667, 0.8333, 0.2222], ["Si", 0.0, 0.0, 0.2222], ["Si", 0.1667, 0.3333, 0.2222], ["Si", 0.3333, 0.6667, 0.2222], ["Si", 0.3333, 0.1667, 0.2222], ["Si", 0.5, 0.5, 0.2222], ["Si", 0.6667, 0.8333, 0.2222], ["Si", 0.5, 1.0, 0.2222], ["Si", 0.6667, 0.3333, 0.2222], ["Si", 0.8333, 0.6667, 0.2222], ["Si", 0.8333, 0.1667, 0.2222], ["C", 0.1667, 0.6667, 0.2361], ["C", 0.3333, 0.0, 0.2361], ["C", 0.1667, 0.1667, 0.2361], ["C", 0.3333, 0.5, 0.2361], ["C", 0.5, 0.8333, 0.2361], ["C", 0.5, 0.3333, 0.2361], ["C", 0.6667, 0.6667, 0.2361], ["C", 0.8333, 0.0, 0.2361], ["C", 0.6667, 0.1667, 0.2361], ["C", 0.8333, 0.5, 0.2361], ["C", 0.0, 0.8333, 0.2361], ["C", 0.0, 0.3333, 0.2361], ["H", 0.1667, 0.6667, 0.2598], ["H", 0.3333, 0.0, 0.2598], ["H", 0.1667, 0.1667, 0.2598], ["H", 0.3333, 0.5, 0.2598], ["H", 0.5, 0.8333, 0.2598], ["H", 0.5, 0.3333, 0.2598], ["H", 0.6667, 0.6667, 0.2598], ["H", 0.8333, 0.0, 0.2598], ["H", 0.6667, 0.1667, 0.2598], ["H", 0.8333, 0.5, 0.2598], ["H", 0.0, 0.8333, 0.2598], ["H", 0.0, 0.3333, 0.2598], ["O", 0.3916, 0.8734, 0.9072], ["Ta", 0.5591, 0.2107, 0.7992], ["Ta", 0.8136, 0.319, 0.9365], ["O", 0.6827, 0.3339, 0.9644], ["O", 0.7199, 0.6807, 0.6962], ["N", 0.6752, 0.8341, 0.6429], ["Ta", 0.2768, 0.5368, 0.827], ["O", 0.4099, 0.159, 0.7545], ["O", 0.7042, 0.7212, 0.9075], ["O", 0.5272, 0.5015, 0.7473], ["N", 0.4009, 0.6361, 0.9136], ["O", 0.8491, 0.7001, 0.6412], ["O", 0.6553, 0.3174, 0.6408], ["O", 0.4561, 0.5396, 0.8309], ["Ta", 0.2132, 0.0635, 0.8409], ["O", 0.171, 0.3689, 0.9657], ["O", 0.8396, 0.5084, 0.9149], ["O", 0.1152, 0.6601, 0.9069], ["Ta", 0.1622, 0.5351, 0.666], ["O", 0.18, 0.2085, 0.6899], ["Ta", 0.0034, 0.1861, 0.6712], ["O", 0.3519, 0.5291, 0.7821], ["Ta", 0.5629, 0.2419, 0.8755], ["O", 0.8777, 0.0064, 0.6903], ["O", 0.4851, 0.4904, 0.9636], ["N", 0.0189, 0.5163, 0.6418], ["O", 0.6856, 0.9479, 0.9183], ["O", 0.2453, 0.317, 0.9127], ["Ta", 0.0164, 0.1818, 0.7903], ["Ta", 0.2521, 0.857, 0.7171], ["O", 0.4216, 0.902, 0.7415], ["O", 0.1699, 0.8663, 0.8422], ["O", 0.9937, 0.0014, 0.6418], ["O", 0.9704, 0.8129, 0.9126], ["O", 0.5074, 0.981, 0.8087], ["O", 0.1601, 0.8276, 0.9632], ["N", 0.366, 0.0222, 0.6961], ["O", 0.3558, 0.6688, 0.9649], ["N", 0.6407, 0.2161, 0.839], ["O", 0.9675, 0.3245, 0.9137], ["Ta", 0.2066, 0.0438, 0.7727], ["Ta", 0.5344, 0.5424, 0.7912], ["O", 0.3238, 0.1646, 0.9628], ["Ta", 0.2703, 0.6644, 0.8877], ["O", 0.6477, 0.1775, 0.6988], ["Ta", 0.775, 0.6138, 0.8898], ["Ta", 0.0492, 0.2647, 0.8827], ["O", 0.9641, 0.0615, 0.9095], ["O", 0.1283, 0.3351, 0.8153], ["O", 0.7737, 0.4616, 0.7296], ["O", 0.1653, 0.1964, 0.7605], ["Ta", 0.8972, 0.4189, 0.7573], ["O", 0.1251, 0.1518, 0.8628], ["Ta", 0.8128, 0.8325, 0.6656], ["La", 0.2088, 0.429, 0.738], ["N", 0.1729, 0.343, 0.6428], ["Ta", 0.4985, 0.8425, 0.9348], ["N", 0.8485, 0.6829, 0.963], ["Ta", 0.6346, 0.5, 0.7149], ["Ta", 0.3077, 0.8378, 0.8164], ["O", 0.0749, 0.5537, 0.7422], ["Ta", 0.5157, 0.1732, 0.6682], ["O", 0.9815, 0.9909, 0.9631], ["La", 0.2015, 0.0709, 0.9213], ["O", 0.828, 0.1882, 0.9638], ["O", 0.4984, 0.0237, 0.6412], ["N", 0.1782, 0.4641, 0.8675], ["O", 0.2202, 0.6476, 0.8006], ["O", 0.1851, 0.8531, 0.7853], ["N", 0.3426, 0.734, 0.8482], ["N", 0.0678, 0.0152, 0.8046], ["Ta", 0.5336, 0.1069, 0.7339], ["O", 0.3238, 0.6588, 0.6402], ["O", 0.3528, 0.1837, 0.6423], ["O", 0.6581, 0.2153, 0.9084], ["O", 0.193, 0.6967, 0.6919], ["O", 0.6424, 0.906, 0.8564], ["O", 0.8648, 0.1746, 0.6412], ["O", 0.9803, 0.5008, 0.9626], ["O", 0.6711, 0.8326, 0.9643], ["Ta", 0.7115, 0.0617, 0.8352], ["N", 0.5055, 0.3423, 0.6906], ["N", 0.3622, 0.1265, 0.8746], ["O", 0.6075, 0.4381, 0.8786], ["O", 0.8227, 0.0505, 0.8041], ["N", 0.9654, 0.2801, 0.7622], ["O", 0.7054, 0.7105, 0.7914], ["O", 0.8588, 0.6836, 0.8545], ["O", 0.3388, 0.507, 0.6918], ["O", 0.0344, 0.3548, 0.6921], ["La", 0.9304, 0.7303, 0.8062], ["O", 0.8834, 0.1908, 0.8588], ["O", 0.4975, 0.9746, 0.9642], ["Ta", 0.8306, 0.8981, 0.9309], ["Ta", 0.3448, 0.3631, 0.6692], ["N", 0.6726, 0.2091, 0.7653], ["O", 0.893, 0.5048, 0.7919], ["O", 0.133, 0.9187, 0.7363], ["Ta", 0.9961, 0.6844, 0.9404], ["Ta", 0.3318, 0.4711, 0.9396], ["N", 0.3496, 0.1258, 0.8089], ["O", 0.4835, 0.4872, 0.6395], ["O", 0.5902, 0.4019, 0.7995]]}, "structure_after_r2scan": {"lattice_angstrom": [[9.228, 5.328, 0.0], [-9.228, 5.328, 0.0], [0.0, 0.0, 45.319]], "sites_fractional": [["Si", 0.998, 0.4999, 0.6048], ["Si", 0.1673, 0.8335, 0.5972], ["Si", 0.0002, 0.0028, 0.6053], ["Si", 0.1678, 0.3375, 0.6049], ["Si", 0.3346, 0.6665, 0.6045], ["Si", 0.3359, 0.1713, 0.6058], ["Si", 0.4992, 0.4999, 0.6039], ["Si", 0.6667, 0.8331, 0.6058], ["Si", 0.5033, 0.0024, 0.6054], ["Si", 0.6669, 0.3323, 0.6051], ["Si", 0.8335, 0.6685, 0.6055], ["Si", 0.8389, 0.1683, 0.6054], ["C", 0.1673, 0.6671, 0.5902], ["C", 0.335, 0.0027, 0.5916], ["C", 0.1681, 0.1682, 0.5919], ["C", 0.3339, 0.5016, 0.59], ["C", 0.5003, 0.835, 0.5918], ["C", 0.5011, 0.3331, 0.5906], ["C", 0.6671, 0.6668, 0.591], ["C", 0.834, 1.0, 0.5909], ["C", 0.67, 0.167, 0.5914], ["C", 0.8321, 0.5014, 0.5917], ["C", 0.0008, 0.8356, 0.591], ["C", 0.001, 0.3352, 0.5904], ["Si", 0.1667, 0.6659, 0.5483], ["Si", 0.3341, 0.0011, 0.5487], ["Si", 0.1669, 0.1674, 0.5497], ["Si", 0.3334, 0.5001, 0.5491], ["Si", 0.5007, 0.8337, 0.5497], ["Si", 0.5001, 0.3334, 0.5493], ["Si", 0.6665, 0.6663, 0.5495], ["Si", 0.8334, 0.0003, 0.5495], ["Si", 0.668, 0.1665, 0.5497], ["Si", 0.8321, 0.4996, 0.5497], ["Si", 0.9993, 0.8337, 0.5485], ["Si", 0.9998, 0.3332, 0.5493], ["C", 0.1667, 0.5, 0.5354], ["C", 0.3333, 0.8333, 0.5354], ["C", 0.1667, 1.0, 0.5354], ["C", 0.3333, 0.3333, 0.5354], ["C", 0.5, 0.6667, 0.5354], ["C", 0.5, 0.1667, 0.5354], ["C", 0.6667, 0.5, 0.5354], ["C", 0.8333, 0.8333, 0.5354], ["C", 0.6667, 1.0, 0.5354], ["C", 0.8333, 0.3333, 0.5354], ["C", 0.0, 0.6667, 0.5354], ["C", 0.0, 0.1667, 0.5354], ["Si", 0.1667, 0.5, 0.4936], ["Si", 0.3333, 0.8333, 0.4936], ["Si", 0.1667, 1.0, 0.4936], ["Si", 0.3333, 0.3333, 0.4936], ["Si", 0.5, 0.6667, 0.4936], ["Si", 0.5, 0.1667, 0.4936], ["Si", 0.6667, 0.5, 0.4936], ["Si", 0.8333, 0.8333, 0.4936], ["Si", 0.6667, 1.0, 0.4936], ["Si", 0.8333, 0.3333, 0.4936], ["Si", 0.0, 0.6667, 0.4936], ["Si", 0.0, 0.1667, 0.4936], ["C", 0.1667, 0.6667, 0.4797], ["C", 0.3333, 0.0, 0.4797], ["C", 0.1667, 0.1667, 0.4797], ["C", 0.3333, 0.5, 0.4797], ["C", 0.5, 0.8333, 0.4797], ["C", 0.5, 0.3333, 0.4797], ["C", 0.6667, 0.6667, 0.4797], ["C", 0.8333, 0.0, 0.4797], ["C", 0.6667, 0.1667, 0.4797], ["C", 0.8333, 0.5, 0.4797], ["C", 0.0, 0.8333, 0.4797], ["C", 0.0, 0.3333, 0.4797], ["Si", 0.1667, 0.6667, 0.438], ["Si", 0.3333, 0.0, 0.438], ["Si", 0.1667, 0.1667, 0.438], ["Si", 0.3333, 0.5, 0.438], ["Si", 0.5, 0.8333, 0.438], ["Si", 0.5, 0.3333, 0.438], ["Si", 0.6667, 0.6667, 0.438], ["Si", 0.8333, 0.0, 0.438], ["Si", 0.6667, 0.1667, 0.438], ["Si", 0.8333, 0.5, 0.438], ["Si", 0.0, 0.8333, 0.438], ["Si", 0.0, 0.3333, 0.438], ["C", 1.0, 0.5, 0.4242], ["C", 0.1667, 0.8333, 0.4242], ["C", 0.0, 0.0, 0.4242], ["C", 0.1667, 0.3333, 0.4242], ["C", 0.3333, 0.6667, 0.4242], ["C", 0.3333, 0.1667, 0.4242], ["C", 0.5, 0.5, 0.4242], ["C", 0.6667, 0.8333, 0.4242], ["C", 0.5, 1.0, 0.4242], ["C", 0.6667, 0.3333, 0.4242], ["C", 0.8333, 0.6667, 0.4242], ["C", 0.8333, 0.1667, 0.4242], ["Si", 1.0, 0.5, 0.3825], ["Si", 0.1667, 0.8333, 0.3825], ["Si", 0.0, 0.0, 0.3825], ["Si", 0.1667, 0.3333, 0.3825], ["Si", 0.3333, 0.6667, 0.3825], ["Si", 0.3333, 0.1667, 0.3825], ["Si", 0.5, 0.5, 0.3825], ["Si", 0.6667, 0.8333, 0.3825], ["Si", 0.5, 1.0, 0.3825], ["Si", 0.6667, 0.3333, 0.3825], ["Si", 0.8333, 0.6667, 0.3825], ["Si", 0.8333, 0.1667, 0.3825], ["C", 0.1667, 0.6667, 0.3685], ["C", 0.3333, 0.0, 0.3685], ["C", 0.1667, 0.1667, 0.3685], ["C", 0.3333, 0.5, 0.3685], ["C", 0.5, 0.8333, 0.3685], ["C", 0.5, 0.3333, 0.3685], ["C", 0.6667, 0.6667, 0.3685], ["C", 0.8333, 0.0, 0.3685], ["C", 0.6667, 0.1667, 0.3685], ["C", 0.8333, 0.5, 0.3685], ["C", 0.0, 0.8333, 0.3685], ["C", 0.0, 0.3333, 0.3685], ["H", 0.1667, 0.6667, 0.3449], ["H", 0.3333, 0.0, 0.3449], ["H", 0.1667, 0.1667, 0.3449], ["H", 0.3333, 0.5, 0.3449], ["H", 0.5, 0.8333, 0.3449], ["H", 0.5, 0.3333, 0.3449], ["H", 0.6667, 0.6667, 0.3449], ["H", 0.8333, 0.0, 0.3449], ["H", 0.6667, 0.1667, 0.3449], ["H", 0.8333, 0.5, 0.3449], ["H", 0.0, 0.8333, 0.3449], ["H", 0.0, 0.3333, 0.3449], ["Si", 0.9954, 0.4978, 0.0001], ["Si", 0.1658, 0.8331, 1.0], ["Si", 0.997, 0.9975, 0.9995], ["Si", 0.1642, 0.3358, 0.0014], ["Si", 0.3361, 0.6651, 0.0011], ["Si", 0.3313, 0.1656, 0.9984], ["Si", 0.4992, 0.4969, 0.0007], ["Si", 0.6664, 0.8301, 0.0008], ["Si", 0.4986, 0.9944, 0.9997], ["Si", 0.6665, 0.3314, 0.9999], ["Si", 0.8327, 0.6673, 0.9996], ["Si", 0.8301, 0.1661, 0.0003], ["C", 0.166, 0.6647, 0.0128], ["C", 0.333, 0.999, 0.0128], ["C", 0.1643, 0.1664, 0.0129], ["C", 0.3338, 0.4986, 0.0149], ["C", 0.5005, 0.8313, 0.0146], ["C", 0.4992, 0.3307, 0.0131], ["C", 0.6651, 0.6638, 0.0139], ["C", 0.8321, 0.9998, 0.0135], ["C", 0.6632, 0.1633, 0.0138], ["C", 0.8315, 0.4995, 0.014], ["C", 0.0005, 0.8339, 0.0141], ["C", 0.9964, 0.3327, 0.0141], ["Si", 0.1662, 0.6661, 0.0552], ["Si", 0.3332, 1.0, 0.055], ["Si", 0.1661, 0.1663, 0.055], ["Si", 0.3338, 0.4999, 0.056], ["Si", 0.5003, 0.833, 0.0558], ["Si", 0.4999, 0.3327, 0.0552], ["Si", 0.6663, 0.6658, 0.0555], ["Si", 0.8331, 0.0001, 0.0554], ["Si", 0.6657, 0.1658, 0.0554], ["Si", 0.8329, 0.5001, 0.0554], ["Si", 0.0002, 0.8336, 0.0554], ["Si", 0.999, 0.3332, 0.0557], ["C", 0.1667, 0.5, 0.0693], ["C", 0.3333, 0.8333, 0.0693], ["C", 0.1667, 1.0, 0.0693], ["C", 0.3333, 0.3333, 0.0693], ["C", 0.5, 0.6667, 0.0693], ["C", 0.5, 0.1667, 0.0693], ["C", 0.6667, 0.5, 0.0693], ["C", 0.8333, 0.8333, 0.0693], ["C", 0.6667, 1.0, 0.0693], ["C", 0.8333, 0.3333, 0.0693], ["C", 0.0, 0.6667, 0.0693], ["C", 0.0, 0.1667, 0.0693], ["Si", 0.1667, 0.5, 0.1111], ["Si", 0.3333, 0.8333, 0.1111], ["Si", 0.1667, 1.0, 0.1111], ["Si", 0.3333, 0.3333, 0.1111], ["Si", 0.5, 0.6667, 0.1111], ["Si", 0.5, 0.1667, 0.1111], ["Si", 0.6667, 0.5, 0.1111], ["Si", 0.8333, 0.8333, 0.1111], ["Si", 0.6667, 1.0, 0.1111], ["Si", 0.8333, 0.3333, 0.1111], ["Si", 0.0, 0.6667, 0.1111], ["Si", 0.0, 0.1667, 0.1111], ["C", 0.1667, 0.6667, 0.125], ["C", 0.3333, 0.0, 0.125], ["C", 0.1667, 0.1667, 0.125], ["C", 0.3333, 0.5, 0.125], ["C", 0.5, 0.8333, 0.125], ["C", 0.5, 0.3333, 0.125], ["C", 0.6667, 0.6667, 0.125], ["C", 0.8333, 0.0, 0.125], ["C", 0.6667, 0.1667, 0.125], ["C", 0.8333, 0.5, 0.125], ["C", 0.0, 0.8333, 0.125], ["C", 0.0, 0.3333, 0.125], ["Si", 0.1667, 0.6667, 0.1667], ["Si", 0.3333, 0.0, 0.1667], ["Si", 0.1667, 0.1667, 0.1667], ["Si", 0.3333, 0.5, 0.1667], ["Si", 0.5, 0.8333, 0.1667], ["Si", 0.5, 0.3333, 0.1667], ["Si", 0.6667, 0.6667, 0.1667], ["Si", 0.8333, 0.0, 0.1667], ["Si", 0.6667, 0.1667, 0.1667], ["Si", 0.8333, 0.5, 0.1667], ["Si", 0.0, 0.8333, 0.1667], ["Si", 0.0, 0.3333, 0.1667], ["C", 1.0, 0.5, 0.1804], ["C", 0.1667, 0.8333, 0.1804], ["C", 0.0, 0.0, 0.1804], ["C", 0.1667, 0.3333, 0.1804], ["C", 0.3333, 0.6667, 0.1804], ["C", 0.3333, 0.1667, 0.1804], ["C", 0.5, 0.5, 0.1804], ["C", 0.6667, 0.8333, 0.1804], ["C", 0.5, 1.0, 0.1804], ["C", 0.6667, 0.3333, 0.1804], ["C", 0.8333, 0.6667, 0.1804], ["C", 0.8333, 0.1667, 0.1804], ["Si", 1.0, 0.5, 0.2222], ["Si", 0.1667, 0.8333, 0.2222], ["Si", 0.0, 0.0, 0.2222], ["Si", 0.1667, 0.3333, 0.2222], ["Si", 0.3333, 0.6667, 0.2222], ["Si", 0.3333, 0.1667, 0.2222], ["Si", 0.5, 0.5, 0.2222], ["Si", 0.6667, 0.8333, 0.2222], ["Si", 0.5, 1.0, 0.2222], ["Si", 0.6667, 0.3333, 0.2222], ["Si", 0.8333, 0.6667, 0.2222], ["Si", 0.8333, 0.1667, 0.2222], ["C", 0.1667, 0.6667, 0.2361], ["C", 0.3333, 0.0, 0.2361], ["C", 0.1667, 0.1667, 0.2361], ["C", 0.3333, 0.5, 0.2361], ["C", 0.5, 0.8333, 0.2361], ["C", 0.5, 0.3333, 0.2361], ["C", 0.6667, 0.6667, 0.2361], ["C", 0.8333, 0.0, 0.2361], ["C", 0.6667, 0.1667, 0.2361], ["C", 0.8333, 0.5, 0.2361], ["C", 0.0, 0.8333, 0.2361], ["C", 0.0, 0.3333, 0.2361], ["H", 0.1667, 0.6667, 0.2598], ["H", 0.3333, 0.0, 0.2598], ["H", 0.1667, 0.1667, 0.2598], ["H", 0.3333, 0.5, 0.2598], ["H", 0.5, 0.8333, 0.2598], ["H", 0.5, 0.3333, 0.2598], ["H", 0.6667, 0.6667, 0.2598], ["H", 0.8333, 0.0, 0.2598], ["H", 0.6667, 0.1667, 0.2598], ["H", 0.8333, 0.5, 0.2598], ["H", 0.0, 0.8333, 0.2598], ["H", 0.0, 0.3333, 0.2598], ["O", 0.3962, 0.8679, 0.9063], ["Ta", 0.5595, 0.1874, 0.7983], ["Ta", 0.8145, 0.3118, 0.9367], ["O", 0.6825, 0.3291, 0.964], ["O", 0.7233, 0.6772, 0.6963], ["N", 0.6741, 0.8299, 0.6431], ["Ta", 0.2819, 0.5311, 0.8261], ["O", 0.4179, 0.1351, 0.7567], ["O", 0.6992, 0.7062, 0.9082], ["O", 0.528, 0.493, 0.7469], ["N", 0.4014, 0.6298, 0.9133], ["O", 0.8508, 0.6987, 0.641], ["O", 0.6541, 0.3144, 0.6409], ["O", 0.4622, 0.5374, 0.8308], ["Ta", 0.2113, 0.0444, 0.8425], ["O", 0.1684, 0.3654, 0.9658], ["O", 0.8394, 0.4995, 0.9152], ["O", 0.118, 0.6551, 0.9073], ["Ta", 0.1581, 0.5298, 0.6655], ["O", 0.1797, 0.2071, 0.6901], ["Ta", 0.0017, 0.1819, 0.671], ["O", 0.3484, 0.5062, 0.7825], ["Ta", 0.5627, 0.2244, 0.8757], ["O", 0.8767, 0.0033, 0.6902], ["O", 0.4867, 0.4881, 0.9637], ["N", 0.0155, 0.5114, 0.6415], ["O", 0.6865, 0.9368, 0.9181], ["O", 0.2427, 0.314, 0.9132], ["Ta", 0.0231, 0.1735, 0.7908], ["Ta", 0.2521, 0.8461, 0.7176], ["O", 0.4234, 0.8833, 0.7401], ["O", 0.1628, 0.8468, 0.8431], ["O", 0.9927, 0.998, 0.6418], ["O", 0.9677, 0.801, 0.9122], ["O", 0.5148, 0.9693, 0.8068], ["O", 0.1585, 0.8222, 0.963], ["N", 0.3697, 0.0172, 0.6975], ["O", 0.3556, 0.6631, 0.9648], ["N", 0.6421, 0.2025, 0.8388], ["O", 0.9688, 0.3172, 0.9137], ["Ta", 0.2065, 0.0278, 0.7735], ["Ta", 0.5344, 0.5247, 0.7913], ["O", 0.3242, 0.1644, 0.9628], ["Ta", 0.2726, 0.6609, 0.8874], ["O", 0.6497, 0.176, 0.698], ["Ta", 0.7679, 0.598, 0.8901], ["Ta", 0.0595, 0.2627, 0.8835], ["O", 0.9637, 0.0481, 0.9104], ["O", 0.1296, 0.3252, 0.8165], ["O", 0.7779, 0.4557, 0.7297], ["O", 0.1763, 0.1888, 0.7624], ["Ta", 0.9002, 0.4058, 0.7567], ["O", 0.1297, 0.1414, 0.8641], ["Ta", 0.8124, 0.8288, 0.6654], ["La", 0.2128, 0.4155, 0.7377], ["N", 0.1713, 0.3402, 0.6429], ["Ta", 0.5002, 0.8365, 0.9347], ["N", 0.8486, 0.6831, 0.9623], ["Ta", 0.6398, 0.4962, 0.7149], ["Ta", 0.3127, 0.8351, 0.8159], ["O", 0.0787, 0.5412, 0.7418], ["Ta", 0.5161, 0.1698, 0.6682], ["O", 0.9837, 0.9872, 0.9633], ["La", 0.1968, 0.0649, 0.9223], ["O", 0.8286, 0.1828, 0.964], ["O", 0.4962, 0.0199, 0.6412], ["N", 0.182, 0.459, 0.8675], ["O", 0.2392, 0.6474, 0.7989], ["O", 0.1774, 0.8319, 0.7849], ["N", 0.342, 0.7284, 0.8477], ["N", 0.0691, 0.0014, 0.8052], ["Ta", 0.54, 0.0887, 0.7332], ["O", 0.3196, 0.6546, 0.6401], ["O", 0.3504, 0.1799, 0.6424], ["O", 0.6611, 0.2032, 0.9087], ["O", 0.1873, 0.693, 0.6907], ["O", 0.6434, 0.8989, 0.8568], ["O", 0.8625, 0.1714, 0.6411], ["O", 0.9802, 0.4973, 0.9628], ["O", 0.6699, 0.8265, 0.9645], ["Ta", 0.7219, 0.0565, 0.8363], ["N", 0.506, 0.3401, 0.6903], ["N", 0.3609, 0.1078, 0.8754], ["O", 0.6022, 0.418, 0.8793], ["O", 0.8285, 0.045, 0.8042], ["N", 0.9735, 0.2699, 0.762], ["O", 0.7099, 0.6884, 0.7907], ["O", 0.8525, 0.6637, 0.8548], ["O", 0.3388, 0.5036, 0.6913], ["O", 0.0308, 0.3496, 0.6917], ["La", 0.9316, 0.7143, 0.807], ["O", 0.8913, 0.183, 0.8595], ["O", 0.4982, 0.9694, 0.9639], ["Ta", 0.8293, 0.8836, 0.9315], ["Ta", 0.3464, 0.3603, 0.6692], ["N", 0.68, 0.1956, 0.7644], ["O", 0.8948, 0.4873, 0.7915], ["O", 0.134, 0.9101, 0.7367], ["Ta", 0.996, 0.6772, 0.9403], ["Ta", 0.332, 0.4692, 0.9407], ["N", 0.3467, 0.0884, 0.81], ["O", 0.4825, 0.4857, 0.6394], ["O", 0.5724, 0.3727, 0.7994]]}, "definitions": "The barrier for holes is the channel's valence edge less the insulator's, and that for electrons is the insulator's conduction edge less the channel's. By our own rule, the glass's valence edge passes over one filled level for every 20 anions, which in oxides usually puts it 0.2 to 0.7 eV under the highest, and with nitrogen can put it further. Its conduction edge passes over up to as many empty levels that are spread over fewer than ten atoms.", "run_times": ["r²SCAN and HSE06 on the channel's crystal (8 atoms): 8 s on 16 vCPUs (Intel Xeon).", "melt, quench and vibrations of the glass with PET-MAD, 6 runs (99 atoms): 1,148 to 2,768 s each on 4 vCPUs (AMD EPYC, Intel Xeon).", "r²SCAN relaxation of the glass in the DFT code, 6 runs (99 atoms): 206 to 653 s each on 16 vCPUs (AMD EPYC, Intel Xeon).", "levels of the glass in the DFT code, once with HSE06 and twice with dielectric-dependent PBE0, 6 runs (99 atoms): 255 to 843 s each on 16 vCPUs (AMD EPYC).", "melt and quench of the insulator on the channel with PET-MAD, 10 runs (271 atoms): 678 to 1,965 s each on 16 vCPUs (AMD EPYC, Intel Xeon).", "r²SCAN relaxation of the stack in the DFT code, 10 runs (367 atoms): 216 to 543 s each on 16 vCPUs (AMD EPYC, Intel Xeon)."]}